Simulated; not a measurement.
{"film": "amorphous InGaZnO₄ of low density (5.24 g/cm³)", "defect": "one H in an oxygen vacancy", "method": "Plane-wave PAW DFT in VASP 6.6.1, with the potentials In_d, Ga_d_GW, Zn, O and H, at 450 eV, in a periodic amorphous cell of about 72 metal atoms, made self-consistent at the one k-point (¼, ¼, ¼). Each run begins with a rough one in PBEsol, which in a charged cell gives a BRMIX warning, as it starts from neutral atoms. Every run is a single point at a structure that r²SCAN relaxed in our DFT code, in a cell that a learned potential had quenched. A defect's structure is a minimum from a search about one site. It needn't be the lowest there, nor its charge the stable one. The cell has one defect for about 100 O, and a uniform background cancels any charge. Its O are matched to the perfect film's by the least movement, which also names any vacant site, and a distance from the defect is from the nearest of that site and its H. r²SCAN and LAK are meta-GGAs, and HSE06 is a screened hybrid. A shift is a core electron's binding energy, as XPS sees it, less its element's mean in the perfect cell. An initial-state shift has no hole, and is that of the depth of r²SCAN's 1s level, for the metals too. A shift with the hole comes from the cost in total energy of taking an electron from one atom's O 1s, In 3d, Ga 2p or Zn 2p shell and out of the cell, while the valence electrons relax, without spin, and the atoms and the other core electrons are held. That cost less the 1s level's depth is set against its mean over eight O, or two atoms of that metal, drawn at random from the perfect cell, and the difference is added to the initial-state shift. A defect's cell is aligned with the perfect one on the levels of the half of the atoms that lie furthest from the defect. The atoms described are any hydroxyl's O, the nearest metal to any H on metal and, where electrons are trapped, the nearby metal or pair of metals whose spheres gain most s electrons in r²SCAN. Beside an H, those must also match the metals that hold the electrons in our DFT code. If that leaves no O or no metal, the most changed one is added, which is that within 4 Å whose 1s level the defect moves most, up or down. In, Ga and Zn count as bonded to O within 2.65, 2.35 and 2.5 Å, and to H within 2.45, 2.2 and 2.25, and H to O within 1.3.", "film's_making": "The film is modelled by 8 cubic, periodic and stoichiometric cells of 168 atoms, with no surface and no hydrogen of their own. A learned potential cooled each from a melt, at 10 K/ps from 1,900 to 700 K, in a swollen box that it then released, which left it less dense, with wider voids. r²SCAN relaxed the cells to zero pressure, though a cube keeps a shear stress of about 1 GPa, and aged them: it put a vacancy (neutral, and +2) or a proton at each O, or a hydride beside each metal atom, relaxed, undid that and relaxed again, and kept any form that was over 0.04 eV lower with no O–O or metal–metal bond. A wider search can still find lower ones. A sputtered or ALD film isn't made so, and its structure may differ.", "known_errors": "An initial-state shift can have the wrong sign beside a defect: in our first 450 or so defects, r²SCAN's hole added 0.4 to 1.0 eV at a hydroxyl, and took 0.3 to 1.0 eV from a metal with trapped electrons, 0.2 ± 0.1 from a hydride's metal and 0.1 ± 0.2 from an O beside a vacancy. Beside a charged defect that was alone, with no free carriers, the shifts would be roughly 0.2 eV higher for each positive charge and lower for each negative one, which can be 100% of them, and that isn't added. The few drawn atoms leave the zero of the shifts with a hole unsure by about 0.04 eV, or 8% of a shift of 0.5 eV. In five defects' cells, a cutoff of 600 eV or four k-points moved r²SCAN's shifts by at most 0.01 eV, or 2% of their mean size. Between gases, such shifts were within about 5% of those of PySCF with all electrons, though each metal had only two or three gases. No larger cell was tried, and no second code has repeated a film.", "lab_check": "Against hydroxyls' measured O 1s shifts in eight crystalline hydroxides and oxyhydroxides, r²SCAN's were 14% (0.16 eV) off on average, mostly too small, which passes our bar of 25%. LAK's and HSE06's were 12% off. In amorphous InGaZnO₄, ZnGa₂O₄ and ZnAl₂O₄, seven separations of O 1s from a metal's line, less the same in that metal's own oxide, were 92% (0.23 eV) off in r²SCAN, which misses that bar, though the sources themselves scatter by 0.1 to 0.3 eV. The shifts of metal–metal bonds in GaSe and InSe had the right sign and were 33% too small, but are too few for a test. No shift at a vacancy or a hydride was checked.", "series": "XPS shifts: single H atoms in oxygen vacancies in amorphous InGaZnO₄ of low density (5.24 g/cm³)", "cell": {"name": "cell 4, site 95", "atoms_with_no_defect": "In24 Ga24 Zn24 O96", "side_Å": 13.5, "film's_density_g/cm³": 5.24}, "charge": "+1", "hydrogen_is": "H on metal", "metals_about_the_vacant_site_in_the_perfect_film": "InGaZn", "atoms_within_4_Å_of_the_defect_or_described_below,_by_their_numbers_in_this_cell,_xyz_in_Å": "the vacant site: 0.24 -1.10 2.06; H 167: 0.00 0.00 0.00; Zn 66: 1.00 -1.39 -0.18; In 23: -1.84 -0.02 -0.50; O 161: 1.33 -2.55 1.41; In 8: 0.74 -2.69 3.34; O 117: -0.37 -2.20 -1.38; O 163: 0.84 -1.19 4.88; O 108: -2.46 1.02 1.25; O 112: -1.22 -3.31 3.57; O 159: -1.86 2.12 -1.29; O 109: -0.45 1.84 3.34; O 101: 3.27 -1.04 3.34; Ga 29: -2.11 1.06 3.03; O 91: -2.48 -0.55 3.90; O 106: 3.38 0.47 0.58; Zn 69: -0.81 -1.34 -3.12; O 144: -2.42 -0.15 -2.56; O 110: 2.77 -1.93 -1.03; Zn 55: -0.29 2.96 -2.00; O 87: -3.36 -1.50 -0.51; In 21: 2.87 2.37 -0.31; Zn 63: 3.02 -3.09 0.54; Ga 45: -2.35 -2.29 4.57; O 166: 1.94 2.91 1.50; Ga 40: 0.30 3.13 2.23; O 88: 1.56 3.06 -1.77; Ga 46: 2.70 -0.66 5.10", "about_this_form": ["The perfect film here is a lower form of the cell, to which the search for this defect led, though the drawn atoms are the first form's.", "The film doesn't go back once this defect is undone, so its changes include a lasting rearrangement."], "atoms": [{"line": "O 1s of atom 106", "is": "the most changed O within 4 Å", "neighbours_(and_how_many_O_each_metal_has)": "Ga at 1.82 Å (4 O), In at 2.16 Å (5 O), In at 2.19 Å (6 O)", "from_the_defect_Å": 3.47, "in_the_perfect_film": "Ga at 1.87 Å (4 O), Zn at 2.08 Å (5 O), In at 2.24 Å (5 O), In at 2.28 Å (5 O)", "moved_from_there_Å": 0.19, "initial-state_shift_in_r²SCAN_eV": -0.26, "of_which_the_change_from_the_perfect_film_eV": -0.61, "shift_with_the_hole_eV": {"r²SCAN": -0.35, "LAK": -0.35, "HSE06": -0.35}}, {"line": "Zn 2p of atom 66", "is": "the nearest metal to an H on metal", "neighbours": "O at 1.99, 2.00 and 2.03 Å; H at 1.73 Å; nearest metal Zn at 2.73 Å", "from_the_defect_Å": 1.73, "in_the_perfect_film": "O at 1.94, 2.08, 2.12, 2.19 and 2.21 Å; nearest metal Ga at 2.83 Å", "moved_from_there_Å": 2.04, "initial-state_shift_in_r²SCAN_eV": 0.56, "of_which_the_change_from_the_perfect_film_eV": 0.3, "shift_with_the_hole_eV": {"r²SCAN": 0.28, "LAK": 0.31, "HSE06": 0.3}}], "other_atoms_within_4_Å": {"columns": "the atom (and its neighbours), its distance from the defect in Å, its initial-state shift in r²SCAN, and the change in that from the perfect film, in eV", "rows": ["In 23 (4 O and 1 H, was 5 O) 1.90 0.59 0.39", "O 161 (InZn2, was In2Zn2) 1.92 -0.09 0.19", "In 8 (4 O, was 5 O) 2.10 0.49 0.44", "O 117 (InZn2, was In2Zn) 2.63 -0.05 -0.33", "O 163 (InGa2) 2.88 0.44 0.27", "O 108 (In2Ga) 2.94 0.25 -0.09", "O 112 (In2Ga) 3.05 0.01 0.11", "O 159 (In2Zn2) 3.10 0.16 -0.08", "O 109 (InGa2) 3.28 1.10 0.26", "O 101 (InGa2, was InGa2Zn) 3.29 -0.11 -0.14", "Ga 29 (4 O) 3.33 0.63 0.34", "O 91 (Ga2Zn) 3.33 0.47 0.06", "Zn 69 (4 O) 3.49 -0.05 -0.06", "O 144 (InGaZn2) 3.52 -0.04 0.14", "O 110 (In2Zn2) 3.53 -0.11 -0.57", "Zn 55 (4 O) 3.59 0.01 -0.04", "O 87 (InGaZn) 3.71 0.08 0.02", "In 21 (5 O) 3.74 -0.51 -0.23", "Zn 63 (4 O) 3.74 0.09 -0.31", "Ga 45 (4 O) 3.80 0.15 0.06", "O 166 (In2Ga) 3.81 -0.38 0.05", "Ga 40 (4 O) 3.85 0.22 0.10", "O 88 (InZn2) 3.86 -0.62 -0.05", "Ga 46 (5 O) 3.93 -0.02 0.01"]}, "initial-state_shifts_in_r²SCAN_of_the_cell's_95_O": {"mean_change_from_the_perfect_film_of_the_15_within_4_Å_eV": -0.05, "greatest_eV": {"here": 1.1, "at_the_same_sites_in_the_perfect_film": 1.06}, "number_over_+0.8_eV": {"here": 2, "at_the_same_sites_in_the_perfect_film": 3}}, "rough_addition_to_the_shifts_beside_the_defect_if_it_were_alone,_with_no_background_or_free_carriers,_as_a_point_charge_in_the_film's_calculated_static_permittivity_eV": 0.25, "mean_seconds_for_one_hole_on_16_vCPUs,_with_the_last_two_starting_from_r²SCAN's_orbitals": {"the start in PBEsol": 342, "r²SCAN": 573, "LAK": 697, "HSE06": 3284}, "run_times": ["r²SCAN ground state, with core levels and field gradients, in VASP, 2 runs (168 atoms): 941 s each on 16 vCPUs (AMD EPYC, Intel Xeon).", "single points with a core hole in r²SCAN, then LAK, then HSE06, in VASP, 2 runs (168 atoms): 4,457 to 5,337 s each on 16 vCPUs (AMD EPYC).", "LAK ground state, with core levels and field gradients, in VASP (168 atoms): 820 s on 16 vCPUs (AMD EPYC).", "HSE06 ground state, with core levels and field gradients, in VASP (168 atoms): 4,057 s on 16 vCPUs (AMD EPYC)."]}